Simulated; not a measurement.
{"formula": "Li2GeF6", "space_group": "P4_2/mnm", "property": "point defect", "of": {"defect": "interstitial H"}, "method": {"name": "DD-RSH-CAM supercell at one k-point, with the atoms held where r²SCAN left them after a search in PBEsol, and corrected for its size", "program": "VASP 6.6.1, with our DFT code for the band gap and the permittivities, and pydefect 0.10.1 for the correction", "known_error": "Hydrogen's levels were 0.13 eV from measured ones on average in eight semiconductors, though in wide gaps it came out deep where a shallow state is also seen."}, "notes": ["Charges from +1 to −1 were calculated, in a supercell of 90 atoms whose images lie 9.9 Å apart. There, at one mean-value k-point, away from Γ, VASP relaxed twelve defect structures with PBEsol, and then, with r²SCAN, the best at each charge that the defect held. A relaxation stops, often at its first step in the second functional, once it is predicted to gain under 4 meV more in the first or 8 meV in the second, and that gain is counted. One that runs out of steps may have up to 50 meV left. The size correction (after Kumagai and Oba) uses a static permittivity of 5.6 to 6.3 by axis.", "Only its likeliest places were calculated, so a lower one may have been missed. Only the nearest neighbours are listed, so longer bonds may be left out.", "In our tests on seven alkali halides, DD-RSH-CAM's gap was within 0.45 eV of the measured one in five, and 0.8 and 1.3 eV too wide in the two fluorides. So this gap may be too wide, and levels may lie nearer one edge or both than is given.", "The remaining notes are on the crystal's structure and ground state.", "The gap of a halide in r²SCAN is typically 25 to 35% too narrow, by our tests."], "caution": "Some of these results are doubtful; see the notes after them.", "values": {"host_band_gap_eV": 13.68, "stable_charges": [1, -1], "transition_levels": [{"charges": "+1/-1", "above_valence_band_eV": 9.72, "below_conduction_band_eV": 3.96}]}, "structure": {"cell": {"a": 4.558, "c": 8.756}, "sites": [["Li", "4e", 0, 0, 0.3384], ["Ge", "2a", 0, 0, 0], ["F", "4f", 0.2805, 0.2805, 0], ["F", "8j", 0.3096, 0.3096, 0.3493]], "relaxed_in": "r²SCAN", "starting_structure": "a calculated one from the Materials Project"}, "ground_state": {"method": "r²SCAN", "program": "our DFT code", "energy_above_hull_meV_per_atom": 0, "magnetic_order": "none"}, "notes_on_the_results": {"notes": ["VASP then ran DD-RSH-CAM on three of the defect's structures and on the perfect cell, with the atoms held. Those are the states that were stable in r²SCAN or might become so, and the hybrid hasn't tested any other charge. The valence-band top is the perfect cell's highest level, moved by r²SCAN's step from its k-point to the true top, and the gap of 13.7 eV is DD-RSH-CAM's by our DFT code. DD-RSH-CAM's share of exact exchange falls from 100% at short range to 49% at long range, which is the inverse of the crystal's electronic permittivity, and is half way between at 0.3 Å.", "As the Fermi level rises through the gap, the defect's charge goes from +1 to −1. (+1/−1) lies 9.72 eV above the valence-band top and 3.96 eV below the conduction-band bottom. It takes more than one electron at once (negative U), and there the charge 0 lies 0.36 eV higher.", "Counting from the valence-band top, the study from r²SCAN's energies, in HSE06's gap of 8.8 eV, has (+1/−1) at 6.28 eV. That puts (+1/−1) 2.54 eV below HSE06's conduction-band bottom.", "At a charge of +1, it has 2 F at 1.12 to 1.22 Å. At a charge of −1, it has 1 Ge at 1.48 Å.", "At a charge of 0, DD-RSH-CAM leaves a force of 1.5 eV/Å, net of any in the perfect cell, on an atom of a localised state that misses being stable by 0.36 eV, so that state might gain up to some tenths of an eV by relaxing."]}, "run_times": {"this_property": ["Our DFT code, r²SCAN DFPT permittivity and Born charges with their ground state (18 atoms, 75 k-points, further k-points of its own for the field's response): 9 s on 16 vCPUs (AMD EPYC).", "Our DFT code, RPA@r²SCAN dielectric matrix at one q-point with its ground state (18 atoms, 4 k-points, 759 empty bands, 150 eV screening cutoff): 22 s on 16 vCPUs (Intel Xeon).", "Our DFT code, DD-RSH-CAM single point (18 atoms, 32 k-points): 16 s on 16 vCPUs (Intel Xeon).", "Our DFT code, DD-RSH-CAM's screened stand-in single point with band energies (18 atoms, 32 k-points, bands at 1 k-point): 16 s on 16 vCPUs (AMD EPYC).", "Our DFT code, r²SCAN single point (18 atoms, 75 k-points): 6 s on 4 vCPUs (AMD EPYC).", "Our DFT code, HSE06 single point with band energies (18 atoms, 32 k-points, bands at 1 k-point): 19 s on 16 vCPUs (Intel Xeon).", "Our DFT code, r²SCAN single point with band energies (18 atoms, 128 k-points, bands at 4 k-points): 16 s on 4 vCPUs (Intel Xeon).", "Our DFT code, r²SCAN DFPT Γ-point phonons, permittivity and Born charges with their ground state (18 atoms, 75 k-points, further k-points of its own for the field's response): 36 s on 16 vCPUs (AMD EPYC).", "pydefect, finite-size charge corrections, 14 runs: 2 to 3 s each on 4 vCPUs, summing to 29 s.", "Its runs, timed or not, include those on the perfect crystal, and the semilocal search for the defect's structures."]}}